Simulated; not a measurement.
{"formula": "Ag2CuPtO4", "space_group": "P2/m", "property": "relaxed structure and formation energy", "method": {"name": "r²SCAN", "program": "dft", "known_error": "On oxides and halides in our tests, it missed measured formation enthalpies by 0.07 eV per atom and volumes by 1% on average. Its competing phases and elements may have used any of our builds. Put on one zero, their energies agreed within 0.13 meV per atom in nine of ten, but about one magnetic run in fifty ended in another state."}, "notes": ["A learned potential took the relaxation's first steps, and DFT finished it. No distortion of lower symmetry was looked for, except any that an order of spins or orbitals brings, so the crystal may be unstable against one.", "The values with spin–orbit coupling rest on a further run, with no atom moved and the spins started along c. All the others leave it out.", "The hull is built from a list of measured and predicted phases of these elements, in the same method. Most of those were relaxed by a learned potential and then loosely by DFT, which in a few left the potential's cell as it was.", "In our tests the cohesive energies of 22 transition metals missed by 0.4 eV per atom on average, and a compound carries its elements' errors in proportion.", "A label such as Ag1 counts that element's sites, in the structure's order.", "The formation energy is relative to fcc Ag, fcc Cu, fcc Pt and O₂ molecules.", "Our list of phases has no other structure of this formula, so none was compared.", "r²SCAN binds monovalent Cu in oxides too weakly against divalent Cu and the metal, by about 0.1 eV for each Cu atom in our test against measurement. So it makes Cu₂O unstable against CuO and Cu, though the real one is stable.", "Its gap is called direct or indirect in the zone of the magnetic cell, which is twice as large as the crystal's primitive cell and folds its bands.", "r²SCAN can choose the wrong magnetic order, or give one to a crystal that really has none."], "caution": "Some of these results are doubtful; see the notes after them.", "values": {"formation_energy_eV_per_atom": -0.504, "energy_above_hull_meV_per_atom": 0, "cohesive_energy_eV_per_atom": 3.84, "band_gap_eV": 0.8, "gap_is_direct": false, "least_direct_gap_eV": 0.94, "density_g_per_cm3": 8.5, "volume_Å3_per_atom": 13.14, "magnetic_order": "antiferromagnetic", "kind_of_order_is_decided_in_this_method": true, "net_moment_μB_per_formula_unit": 0.0, "formation_energy_with_spin_orbit_eV_per_atom": -0.514, "band_gap_with_spin_orbit_eV": 0.8, "dimensions_of_bonding": 3, "is_polar": false, "nearest_neighbours_Å": {"Cu–O": 1.94, "Pt–O": 2.01, "Ag–O": 2.1}, "neighbours": {"Ag1": "2 O at 2.10 Å (180° apart), 4 Ag (2 at 3.00 and 2 at 3.20 Å) and 2 Cu at 3.15 Å", "Ag2": "6 O (2 at 2.17 and 4 at 2.96 Å, the nearest two 180° apart), 4 Ag (2 at 3.00 and 2 at 3.20 Å) and 2 Cu at 3.20 Å", "Cu": "4 O at 1.94 Å [CuO₄ square, angles 78 to 102°]", "Pt": "6 O at 2.01 Å [PtO₆ octahedron, angles 83 to 97°]", "O1": "2 Pt at 2.01 Å and 2 Ag at 2.10 and 2.17 Å", "O2": "2 Cu at 1.94 Å, 1 Pt at 2.01 Å and 2 Ag at 2.96 Å"}, "shortest_distances_of_other_pairs_Å": {"Cu–Cu": 3.0, "Pt–Pt": 3.0, "Ag–Pt": 3.49, "Cu–Pt": 3.53}, "lowest_mixture_of_other_formulas": [{"formula": "AgPt3O6", "space_group": "Cmmm", "share_of_atoms": 0.417, "formation_energy_eV_per_atom": -0.58, "structure_is_from": "Alexandria"}, {"formula": "AgCuO2", "space_group": "P6_3/mmc", "share_of_atoms": 0.333, "formation_energy_eV_per_atom": -0.511}, {"formula": "Ag3O", "space_group": "P-31m", "share_of_atoms": 0.167, "formation_energy_eV_per_atom": -0.128, "structure_is_from": "the Materials Project"}, {"formula": "CuO", "space_group": "C2/c", "share_of_atoms": 0.083, "formation_energy_eV_per_atom": -0.771, "structure_is_from": "the Materials Project"}], "energy_above_that_mixture_meV_per_atom": -7}, "structure": {"cell": {"a": 6.395, "b": 3, "c": 6.293, "beta": 119.45}, "sites": [["Ag", "1a", 0, 0, 0], ["Ag", "1d", 0.5, 0, 0], ["Cu", "1c", 0, 0, 0.5], ["Pt", "1h", 0.5, 0.5, 0.5], ["O", "2m", 0.3675, 0, 0.2578], ["O", "2n", 0.2085, 0.5, 0.5423]], "relaxed_in": "r²SCAN", "before_relaxation": {"source": "a calculated one, made by putting other elements into a structure from the Materials Project or the Crystallography Open Database and relaxing it with the learned potential PET-OMat", "space_group": "P2/m", "cell": {"a": 6.321, "b": 3.017, "c": 6.433, "beta": 117.76}, "sites": [["Ag", "1a", 0, 0, 0], ["Ag", "1d", 0.5, 0, 0], ["Cu", "1c", 0, 0, 0.5], ["Pt", "1h", 0.5, 0.5, 0.5], ["O", "2m", 0.3624, 0, 0.2626], ["O", "2n", 0.2186, 0.5, 0.5711]]}}, "notes_on_the_results": {"notes": ["Through its 2 O, Ag1 shares corners with 2 Ag (Ag–O–Ag 97°) and 4 Pt. Through its 6 O, Ag2 shares edges with 2 Ag, 2 Cu and 4 Pt, and corners with 2 Ag (Ag–O–Ag 97°) and 4 Cu. Through its 4 O, Cu shares edges with 2 Ag and 2 Cu, and corners with 4 Ag and 4 Pt. Through its 6 O, Pt shares edges with 4 Ag and 2 Pt, and corners with 4 Ag and 4 Cu.", "The AgCuO₂ in the mixture lies 28 meV per atom below a measured form, which is in space group C2/m (COD 1509290).", "The relaxed crystal is itself among the listed phases, one from our own calculations.", "Without a U, the gap in r²SCAN of a compound with moments on an open d shell can be several times too narrow."]}, "run_times": {"relaxation_and_ground_state": ["r²SCAN single point, 20 runs (8 atoms): from 5 s (240 k-points, light settings) to 24 s (252 k-points, spin-polarised, light settings) on 4 vCPUs (AMD EPYC), summing to 4.8 min.", "r²SCAN single point, 13 runs (spin-polarised): from 8 s (16 atoms, 144 k-points, light settings) to 44 s (16 atoms, 480 k-points) on 16 vCPUs (AMD EPYC), summing to 3.4 min.", "r²SCAN relaxation, 2 runs (spin-polarised, 7 steps): 19 s (8 atoms, 384 k-points) and 27 s (16 atoms, 96 k-points) on 16 vCPUs (AMD EPYC).", "r²SCAN single point with band energies, 3 runs (16 atoms, spin-polarised): from 10 s (60 k-points, bands at 10 k-points) to 42 s (480 k-points, bands at 194 k-points) on 16 vCPUs (AMD EPYC), summing to 86 s.", "r²SCAN+SOC single point with band energies (16 atoms, 60 k-points, bands at 10 k-points): 86 s on 16 vCPUs (AMD EPYC).", "Together these used 2.2 vCPU-hours."]}}